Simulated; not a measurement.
{"formula": "LiNb3O8", "space_group": "P2_1/c", "property": "relaxed structure and ground state", "method": {"name": "PBE0", "program": "dft", "in_general": "The crystal is relaxed with density functional theory in a plane-wave PAW code, using PBE0, a hybrid functional with a quarter of exact exchange, with spin. DFT starts from a learned potential's guess (PET-MAD or PET-OMat) where that lies near the starting structure, and from the starting structure too where the guess goes far. A few collinear magnetic orders are tried wherever a moment survives, and the relaxation keeps the starting symmetry unless such an order lowers it. All this is at 0 K, for perfectly ordered crystals, without zero-point energy, spin–orbit coupling, a Hubbard U or long-range dispersion forces. Here r²SCAN relaxes each crystal first and searches its magnetic orders. PBE0 then relaxes it again on a coarser k-mesh, and its energy is corrected to the usual mesh by the change that r²SCAN shows between the two. In HSE06, where we tested it, that leaves an error of about 2 meV per atom in an insulator, and up to 20 in a metal. Where both functionals give a crystal no moments and a gap of over 0.15 eV, and r²SCAN shows that the coarser mesh displaces its structure, that is corrected in the same way."}, "values": {"volume_Å3_per_atom": 11.43, "density_g_per_cm3": 5.01, "formation_energy_eV_per_atom": -2.738, "band_gap_eV": 5.49, "least_direct_gap_eV": 5.55, "magnetic_order": "none"}, "structure": {"cell": {"a": 7.482, "b": 5.016, "c": 15.314, "beta": 107.24}, "sites": [["Li", "4e", 0.2346, 0.2415, 0.0774], ["Nb", "4e", 0.0178, 0.7394, 0.165], ["Nb", "4e", 0.2521, 0.7431, 0.4252], ["Nb", "4e", 0.4922, 0.2306, 0.3315], ["O", "4e", -0.0021, 0.0587, 0.0989], ["O", "4e", 0.0837, 0.5866, 0.7834], ["O", "4e", 0.1477, 0.0631, 0.4498], ["O", "4e", 0.235, 0.6001, 0.1548], ["O", "4e", 0.2811, 0.0835, 0.8455], ["O", "4e", 0.352, 0.606, 0.5388], ["O", "4e", 0.4165, 0.0664, 0.2189], ["O", "4e", 0.4603, 0.5787, 0.8989]], "relaxed_in": "PBE0", "starting_structure": "a measured one from the Crystallography Open Database", "before_relaxation": {"space_group": "P2_1/c", "cell": {"a": 7.457, "b": 5.033, "c": 15.262, "beta": 107.34}, "sites": [["Li", "4e", 0.2403, 0.2327, 0.0799], ["Nb", "4e", 0.0167, 0.7424, 0.1646], ["Nb", "4e", 0.2508, 0.7451, 0.4249], ["Nb", "4e", 0.4917, 0.2304, 0.3315], ["O", "4e", 0.0005, 0.0598, 0.0989], ["O", "4e", 0.0852, 0.5886, 0.7843], ["O", "4e", 0.1472, 0.0613, 0.4515], ["O", "4e", 0.2354, 0.6, 0.1558], ["O", "4e", 0.2775, 0.0855, 0.8449], ["O", "4e", 0.3551, 0.6077, 0.5389], ["O", "4e", 0.4154, 0.0674, 0.2183], ["O", "4e", 0.4625, 0.5796, 0.8994]]}}, "measured": ["Measured at an unlisted temperature: a = 7.457 Å, b = 5.033 Å, c = 15.262 Å and β = 107.34° (Acta Chemica Scandinavica, 1971; COD 9015591). The relaxed volume is 0.4% larger. In the measured cell, the relaxed fractional coordinates put every atom within 0.07 Å of its measured place."], "notes_on_the_results": {"notes": ["Relaxed LiNb₃O₈: space group P2_1/c, 48 atoms in the primitive cell, 11.43 Å³ per atom, 5.01 g/cm³", "Neighbours: Li has 6 O at 2.11 to 2.38 Å [LiO₆ octahedron, uneven bonds, angles 75 to 108°]. Nb1 has 6 O (5 at 1.82 to 2.06 and 1 at 2.37 Å) [NbO₆ octahedron, uneven bonds, angles 74 to 105°]. Nb2 and Nb3 have 6 O at 1.81 to 2.33 Å [NbO₆ octahedron, uneven bonds, angles 74 to 107°]. O1 and O3 have 2 Nb at 1.87 to 2.03 Å and 1 Li at 2.11 Å. O2 and O5 have 3 Nb (2 at 1.90 to 2.09 and 1 at 2.33 to 2.37 Å, the nearest two 133 to 134° apart). O4 and O6 have 2 Nb (1 at 1.81 to 1.82 and 1 at 2.09 to 2.15 Å) and 1 Li at 2.11 to 2.15 Å. O7 and O8 have 2 Nb at 1.84 to 2.05 Å (132 to 136° apart) and 1 Li at 2.36 to 2.38 Å. The shortest Li–Nb distance is 3.23 Å and Nb–Nb 3.24 Å.", "Formation energy: −2.738 eV per atom, from bcc Li (space group Im-3m), bcc Nb (space group Im-3m) and O₂ molecules.", "Magnetism: no moments.", "r²SCAN had relaxed the crystal to 11.48 Å³ per atom.", "Band gap (PBE0): 5.49 eV, indirect, from the zone-boundary point k = (0.5, 0, 0) to a point near k = (0, 0.27, 0). The least direct gap is 5.55 eV, at Γ. On this structure r²SCAN's gap is 3.69 eV, and its least direct gap is 3.73 eV. Here k is in the reciprocal axes of the conventional cell."]}, "run_times": {"this_calculation": ["The learned potential PET-MAD, first guess at the structure, which DFT may not use (48 atoms): 13 s on 4 vCPUs (Intel Xeon).", "r²SCAN single point, 2 runs (48 atoms): 14 s (9 k-points) and 27 s (18 k-points, spin-polarised) on 4 vCPUs (Intel Xeon).", "r²SCAN single point (48 atoms, 80 k-points): 3 s on one H100 GPU.", "r²SCAN single point (48 atoms, 80 k-points): 16 s on 16 vCPUs (AMD EPYC).", "r²SCAN relaxation (48 atoms, 18 k-points, 6 steps): 19 s on 16 vCPUs (Intel Xeon).", "PBE0 relaxation (48 atoms, 9 k-points, 10 steps): 2.6 min on 16 vCPUs (AMD EPYC).", "r²SCAN single point with band energies, 3 runs (48 atoms, 18 k-points): from 8 s (bands at 15 k-points) to 20 s (bands at 56 k-points) on 16 vCPUs (AMD EPYC), summing to 41 s.", "PBE0 single point with band energies (48 atoms, 12 k-points, bands at 4 k-points): 1.9 min on 16 vCPUs (AMD EPYC).", "Together these used 96 vCPU-minutes and 3 s of an H100."]}}